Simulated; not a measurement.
{"reaction": "Rh(acac)(C2H4)2 + H2 → RhH(C2H4)2 + Hacac", "what": "Exchange of acac in (acetylacetonato)bis(ethylene)rhodium with H2, in the gas", "ligands": {"acac": "acetylacetonato", "C2H4": "ethylene"}, "about": "Each species is calculated as one uncharged molecule in vacuum, in its lowest form found, whatever its form in a real solid, liquid or vapour. Molecules are chosen to fill series, and some have never been made.", "series": ["Exchange of acac in M(acac)(C2H4)2 with H2, in the gas", "Exchange of X in Rh(C2H4)2X with H2, in the gas"], "method": {"program": "The DFT code, in Gaussian basis sets, with all electrons and scalar relativity (X2C).", "structures": "Shapes, conformers and spins were searched with the learned potential OrbMol-v2. The lowest few of each spin were then relaxed in PBE0-D3(BJ), which also gave the harmonic vibrations. That used x2c-TZVPPall on C and H, and the energies' basis on other atoms.", "energies": "Single points on those structures, each with a search for lower electronic states, in x2c-TZVPPall (quadruple zeta from K on) with added diffuse functions, and with no counterpoise correction. Open shells are unrestricted, and so is a singlet where that lowers it. Each species has the spin that is lowest in ωB97M-V, which is the main method. ωB97M(2) is a double hybrid. Its second-order term can fail badly for a partly filled d shell, above all in the first row.", "CCSD(T)": "On restricted Hartree–Fock orbitals, in x2c-TZVPPall, plus MP2's change on going to x2c-QZVPPall with added diffuse functions. Hf to Hg instead have cc-pwCVTZ-PP and cc-pwCVQZ-PP, with core potentials. The valence is correlated, with any shells just under it, and the rest is frozen. It isn't extrapolated to a complete basis.", "thermal_terms": "An ideal gas at 1 bar, of rigid rotors with PBE0-D3(BJ)'s unscaled harmonic vibrations. The entropy of modes under about 100 cm⁻¹ is damped by Grimme's formula. Only one conformer counts, so entropies and free energies of floppy molecules are rough. All the methods share these terms, and the spin–orbit shift.", "charges_and_bond_orders": "Intrinsic charges and spin populations come from the DFT code's own form of intrinsic atomic orbitals, and bond orders are Wiberg–Mayer indices in similar orbitals.", "spin_orbit_coupling": "Its shift is that of self-consistent two-component PBE0, in a triple-zeta basis with spin–orbit core potentials on heavy atoms. A light degenerate radical has its first-order lowering instead, and a free F, Cl or Br atom has its hydride's shift plus that lowering (an atom's from the DFT code's built-in PBE atom)."}, "check_against_measurements": "This reaction counts as unchecked, as the check had too few cases like it. On 30 measured exchange enthalpies (nearly all the mean, per ligand, of replacing all of a centre's halides, methyls or hydrides with HF or water), ωB97M-V is off by a mean of 5 kJ/mol (11%), and passes the marks that were set beforehand.", "check_of_the_search": "Of 139 random reactions that were searched again, with 2.5 times the effort and other random starts, 0 of 263 species and 2 of 32 saddles came out over 4 kJ/mol lower. The largest fall in a barrier was 41 kJ/mol (13%). The reaction enthalpies moved by a mean of 0.1 kJ/mol (0.04%). That leaves out 1 whose repeat hadn't ended.", "products_less_reactants": {"enthalpy_at_298_K_kJ_per_mol": {"ωB97M-V": 130.5, "PBE0-D3(BJ)": 116.8, "r²SCAN-D4": 135.7, "ωB97M(2)": 150.0, "CCSD(T)": 140.9}, "agreement": "The 5 values agree on its sign. They span 33 kJ/mol, or 25% of ωB97M-V's.", "its_parts_kJ_per_mol": {"ωB97M-V electronic energy": 123.7, "spin–orbit shift": -0.1, "PBE0-D3(BJ) zero-point energy": 12.2, "heating to 298 K": -5.2}, "PBE0-D3(BJ)_entropy_at_298_K_J_per_mol_K": 96, "ωB97M-V_Gibbs_energy_at_1_bar_kJ_per_mol": {"298 K": 102, "500 K": 82, "700 K": 64}, "D3(BJ)_dispersion's_part_of_PBE0's_value_kJ_per_mol": 15.6}, "barrier": {"path": "One step, in the reactant's spin, in which one molecule of the co-reactant binds to the centre, and passes a hydrogen to the leaving ligand's donor atom. No other mechanism was searched, and one may be faster. Oxidative addition followed by reductive elimination, a common path on a centre with d electrons to spare, wasn't searched.", "search": "It's the lowest found in 32 tries with the learned potential OrbMol-v2, refined in PBE0-D3(BJ). Only the potential's own saddle, which lies close by, was followed downhill to both sides.", "check_against_measurements": "This kind of step is unchecked, as the check had no such case. A check on 9 measured activation energies (of β-hydride elimination from alkyls of B, Al and Ga, and of the decay of SiH4, Si2H6 and GeH4) missed its marks, as only 5 gave a saddle in PBE0. With ωB97M-V added for such saddles, 9 of the same cases give one, and ωB97M-V is off by a mean of 10 kJ/mol (6.3%), and most on Si2H6, whose saddle lies under its products. Its changes between like molecules are 83% off, and too few are clear for a verdict.", "notes": ["In enthalpy the saddle lies below the separate products, so parting those takes more than this barrier."], "from_the_separate_reactants_to_the_saddle_without_tunnelling": {"enthalpy_at_298_K_kJ_per_mol": {"ωB97M-V": 121.2, "PBE0-D3(BJ)": 106.9, "r²SCAN-D4": 113.2, "ωB97M(2)": 126.9, "CCSD(T)": 126.3}, "agreement": "The 5 values agree on its sign. They span 20 kJ/mol, or 17% of ωB97M-V's.", "its_parts_kJ_per_mol": {"ωB97M-V electronic energy": 117.2, "spin–orbit shift": 0.0, "PBE0-D3(BJ) zero-point energy": 9.6, "heating to 298 K": -5.6}, "PBE0-D3(BJ)_entropy_at_298_K_J_per_mol_K": -93, "ωB97M-V_Gibbs_energy_at_1_bar_kJ_per_mol": {"298 K": 149, "500 K": 170, "700 K": 193}, "D3(BJ)_dispersion's_part_of_PBE0's_value_kJ_per_mol": -4.4}, "saddle_in_PBE0-D3(BJ)": {"imaginary_wavenumber_cm⁻¹": 476, "breaking": [{"bond": "H–H", "length_Å": 0.905, "order": 0.54}, {"bond": "Rh–O", "length_Å": 2.971, "order": 0.04}], "forming": [{"bond": "O–H", "length_Å": 1.433, "order": 0.23}, {"bond": "Rh–H", "length_Å": 1.726, "order": 0.27}], "moving_hydrogen's_intrinsic_charge_e": 0.17, "centre's_intrinsic_charge_e": 0.61, "atoms_Å": "Rh 0.000 0.000 0.000; C 1.855 1.970 4.338; C 1.685 1.342 2.980; O 0.654 1.690 2.354; C 2.682 0.440 2.556; C 2.687 -0.487 1.512; C 3.918 -1.338 1.351; O 1.770 -0.771 0.684; H 1.033 1.639 4.976; H 1.771 3.054 4.245; H 2.799 1.711 4.812; H 3.553 0.398 3.194; H 4.305 -1.208 0.338; H 4.699 -1.095 2.068; H 3.644 -2.390 1.456; C -1.440 0.783 -1.320; C -1.930 0.812 -0.014; H -1.046 1.680 -1.784; H -1.804 0.039 -2.019; H -2.673 0.093 0.310; H -1.905 1.726 0.568; C -0.197 -1.903 -0.963; C -0.843 -1.962 0.254; H -0.754 -1.821 -1.887; H 0.831 -2.235 -1.054; H -0.337 -2.353 1.129; H -1.924 -1.923 0.311; H 0.579 1.626 0.033; H 0.600 1.519 0.932"}}, "rates": {"method": "Transition-state theory for this one path, with no tunnelling or recrossing, for a free precursor molecule in 100 Pa of the co-reactant. It's capped where the step or its reverse would outrun the collisions of hard spheres 5 Å across. Oxidative addition followed by reductive elimination, a common path on a centre with d electrons to spare, wasn't searched. It's the forward rate alone, in the high-pressure limit, so a small molecule at a reactor's pressure can be far slower, and a surface far faster. The rates aren't checked against measurements, and an error of 10 kJ/mol changes one 8-fold at 300 °C. The methods share their entropies, whose error can be tenfold too, and isn't in the spread.", "200 °C": {"log10_of_the_rate_per_s": {"ωB97M-V": -8.5, "PBE0-D3(BJ)": -6.9, "r²SCAN-D4": -7.6, "ωB97M(2)": -9.1, "CCSD(T)": -9.1}, "spread_across_methods_in_powers_of_ten": 2.2, "in_ωB97M-V": {"set_by": "the saddle", "ΔH_kJ_per_mol": 119, "log10_of_the_prefactor_of_exp(−ΔH/RT)_per_s": 4.6}}, "300 °C": {"log10_of_the_rate_per_s": {"ωB97M-V": -6.2, "PBE0-D3(BJ)": -4.9, "r²SCAN-D4": -5.5, "ωB97M(2)": -6.7, "CCSD(T)": -6.7}, "spread_across_methods_in_powers_of_ten": 1.8, "in_ωB97M-V": {"set_by": "the saddle", "ΔH_kJ_per_mol": 118, "log10_of_the_prefactor_of_exp(−ΔH/RT)_per_s": 4.5}}, "400 °C": {"log10_of_the_rate_per_s": {"ωB97M-V": -4.6, "PBE0-D3(BJ)": -3.5, "r²SCAN-D4": -4.0, "ωB97M(2)": -5.0, "CCSD(T)": -5.0}, "spread_across_methods_in_powers_of_ten": 1.6, "in_ωB97M-V": {"set_by": "the saddle", "ΔH_kJ_per_mol": 117, "log10_of_the_prefactor_of_exp(−ΔH/RT)_per_s": 4.5}}}, "species": [{"species": "Rh(acac)(C2H4)2", "name": "(acetylacetonato)bis(ethylene)rhodium", "formula": "C9H15O2Rh", "spin": "singlet", "spins_tried": ["singlet", "triplet"], "starts_relaxed": {"by the learned potential": 38, "by DFT, until clearly higher": 4}, "in_PBE0-D3(BJ)": {"bonds_to_the_centre": [{"ligand": "acac", "count": 1, "binds": "by 2 of its 2 possible donor atoms", "distances_Å": {"Rh–O": [2.037, 2.037]}, "sum_of_those_bonds'_orders": 0.69, "ligand's_intrinsic_charge_e": -0.51}, {"ligand": "C2H4", "count": 2, "binds": "by 2 of its 2 possible donor atoms", "distances_Å": {"Rh–C": [2.101, 2.102]}, "sum_of_those_bonds'_orders": 1.1, "ligand's_intrinsic_charge_e": -0.1}], "angles_degrees": {"C2H4–Rh–C2H4": [97], "C2H4–Rh–O": [86, 177], "O–Rh–O": [91]}, "centre's_charge_e": {"intrinsic": 0.7, "Bader": 0.72}, "dipole_moment_D": 1.6, "highest_filled_level_eV": -5.96, "orbital_gap_eV": 4.79, "zero_point_energy_kJ_per_mol": 585.3, "entropy_at_298_K_J_per_mol_K": 488, "strongest_harmonic_infrared_bands_[cm⁻¹,km/mol]": [[1446, 144], [1472, 95], [1501, 61], [1576, 354], [1644, 548]], "atoms_Å": "Rh 0.000 0.000 0.000; C 1.561 2.600 3.061; C 1.488 1.458 2.091; O 0.424 1.411 1.406; C 2.561 0.566 2.016; C 2.656 -0.541 1.169; C 3.891 -1.391 1.221; O 1.786 -0.921 0.331; H 0.701 2.555 3.732; H 1.489 3.540 2.510; H 2.478 2.594 3.646; H 3.397 0.750 2.675; H 4.365 -1.393 0.238; H 4.606 -1.044 1.965; H 3.608 -2.421 1.443; C -1.421 1.360 -0.740; C -2.009 0.566 0.238; H -1.052 2.349 -0.489; H -1.645 1.203 -1.788; H -2.701 -0.224 -0.031; H -2.100 0.932 1.255; C -0.025 -1.017 -1.838; C -0.619 -1.813 -0.864; H -0.628 -0.513 -2.584; H 1.013 -1.174 -2.111; H -0.045 -2.593 -0.375; H -1.694 -1.943 -0.835"}}, {"species": "H2", "name": "hydrogen", "formula": "H2", "smiles": "[H][H]", "spin": "singlet"}, {"species": "RhH(C2H4)2", "name": "bis(ethylene)hydridorhodium", "formula": "C4H9Rh", "spin": "singlet", "spins_tried": ["singlet", "triplet"], "starts_relaxed": {"by the learned potential": 38, "by DFT, until clearly higher": 3}, "in_PBE0-D3(BJ)": {"bonds_to_the_centre": [{"ligand": "H", "count": 1, "distances_Å": {"Rh–H": 1.5}, "bond_order": 0.91, "relaxed_force_constant_N_per_m": 308, "ligand's_intrinsic_charge_e": 0.0}, {"ligand": "C2H4", "count": 2, "binds": "by 2 of its 2 possible donor atoms", "distances_Å": {"Rh–C": [2.105, 2.126]}, "sum_of_those_bonds'_orders": 1.03, "ligand's_intrinsic_charge_e": -0.21}], "angles_degrees": {"C2H4–Rh–C2H4": [140], "C2H4–Rh–H": [90]}, "centre's_charge_e": {"intrinsic": 0.42, "Bader": 0.34}, "dipole_moment_D": 0.97, "highest_filled_level_eV": -6.51, "orbital_gap_eV": 4.97, "zero_point_energy_kJ_per_mol": 301.0, "entropy_at_298_K_J_per_mol_K": 348, "strongest_harmonic_infrared_bands_[cm⁻¹,km/mol]": [[368, 41], [456, 25], [1242, 88], [2293, 39], [3109, 29]], "atoms_Å": "Rh 0.000 0.000 0.000; H -1.224 0.590 -0.636; C 0.678 -0.703 -1.889; C 1.114 0.609 -1.679; H 1.371 -1.530 -1.757; H -0.150 -0.901 -2.561; H 0.630 1.443 -2.175; H 2.137 0.807 -1.368; C 0.136 1.709 1.222; C -0.593 0.731 1.906; H 1.181 1.887 1.464; H -0.363 2.551 0.754; H -0.117 0.157 2.697; H -1.673 0.809 1.983"}}, {"species": "Hacac", "name": "acetylacetone (enol)", "formula": "C5H8O2", "smiles": "CC(=O)/C=C(/C)O", "spin": "singlet"}], "run_times": ["search over shapes, conformers and spins, with the learned potential OrbMol-v2, 4 runs (2 to 27 atoms): 10 to 225 s each on 4 vCPUs (AMD EPYC).", "PBE0-D3(BJ) relaxations and vibrations, in the DFT code (27 atoms): 443 s on 16 vCPUs (AMD EPYC).", "single points in four functionals, with PBE0's charges and bond orders, in the DFT code, 2 runs (27 to 29 atoms): 429 to 450 s each on 16 vCPUs (AMD EPYC).", "PBE0-D3(BJ) relaxations and vibrations, in the DFT code, 3 runs (2 to 15 atoms): 3 to 204 s each on 4 vCPUs (AMD EPYC).", "single points in four functionals, with PBE0's charges and bond orders, in the DFT code, 3 runs (2 to 15 atoms): 10 to 247 s each on 4 vCPUs (AMD EPYC).", "PBE0 single points without and with spin–orbit coupling, in the DFT code, 2 runs (27 to 29 atoms): 37 to 48 s each on 8 vCPUs (AMD EPYC).", "CCSD(T) in a triple-zeta basis, and MP2 in a quadruple-zeta one, in the DFT code, 2 runs (27 to 29 atoms): 69 to 75 s each on one H200.", "PBE0 single points without and with spin–orbit coupling, in the DFT code, 3 runs (2 to 15 atoms): 3 to 14 s each on 4 vCPUs (AMD EPYC).", "CCSD(T) in a triple-zeta basis, and MP2 in a quadruple-zeta one, in the DFT code (2 atoms): 3 s on 4 vCPUs (AMD EPYC).", "CCSD(T) in a triple-zeta basis, and MP2 in a quadruple-zeta one, in the DFT code, 2 runs (14 to 15 atoms): 54 to 92 s each on 16 vCPUs (AMD EPYC).", "search for the saddle point, with the learned potential OrbMol-v2 (29 atoms): 862 s on 4 vCPUs (AMD EPYC).", "PBE0-D3(BJ) saddle search and vibrations, in the DFT code (29 atoms): 250 s on 16 vCPUs (AMD EPYC)."]}